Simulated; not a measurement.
{"formula": "LaInGa", "space_group": "P3m1", "property": "relaxed structure and formation energy", "method": {"name": "r²SCAN", "program": "dft", "known_error": "On alloys and other crystals with few anions or none in our tests, it missed measured formation enthalpies by 0.05 eV per atom and volumes by 1.5% on average. Its competing phases and elements may have used any of our builds. Put on one zero, their energies agreed within 0.13 meV per atom in nine of ten, but about one magnetic run in fifty ended in another state."}, "notes": ["A learned potential took the relaxation's first steps, and DFT finished it. No distortion of lower symmetry was looked for, except any that an order of spins or orbitals brings, so the crystal may be unstable against one.", "The hull is built from a list of measured and predicted phases of these elements, in the same method. Most of those were relaxed by a learned potential and then loosely by DFT, which in a few left the potential's cell as it was.", "The states at the Fermi level are averaged over about 0.1 eV.", "The formation energy is relative to double hcp La, tetragonal In and α-Ga.", "Our list of phases has no other structure of this formula, so none was compared."], "structure": {"cell": {"a": 4.539, "c": 4.531}, "sites": [["La", "1a", 0, 0, 0], ["In", "1b", "1/3", "2/3", 0.4775], ["Ga", "1c", "2/3", "1/3", 0.5699]], "relaxed_in": "r²SCAN", "before_relaxation": {"source": "a calculated one from the Alexandria database", "space_group": "P3m1", "cell": {"a": 4.597, "c": 4.439}, "sites": [["La", "1a", 0, 0, 0], ["In", "1b", "1/3", "2/3", 0.4707], ["Ga", "1c", "2/3", "1/3", 0.5924]]}}, "values": {"formation_energy_eV_per_atom": -0.706, "energy_above_hull_meV_per_atom": 39, "cohesive_energy_eV_per_atom": 3.76, "band_gap_eV": 0.0, "states_at_fermi_level_per_eV_per_atom": 0.49, "unenhanced_sommerfeld_coefficient_mJ_per_K2_per_mol_of_atoms": 1.15, "density_g_per_cm3": 6.64, "volume_Å3_per_atom": 26.94, "magnetic_order": "none", "dimensions_of_bonding": 3, "is_polar": true, "nearest_neighbours_Å": {"In–Ga": 2.65, "La–Ga": 3.27}, "neighbours": {"La": "6 Ga (3 at 3.27 and 3 at 3.68 Å) and 6 In (3 at 3.40 and 3 at 3.53 Å)", "In": "3 Ga at 2.65 Å and 6 La (3 at 3.40 and 3 at 3.53 Å)", "Ga": "3 In at 2.65 Å and 6 La (3 at 3.27 and 3 at 3.68 Å)"}, "lowest_mixture_of_other_formulas": [{"formula": "LaGa2", "space_group": "P6/mmm", "share_of_atoms": 0.5, "formation_energy_eV_per_atom": -0.819, "structure_is_from": "the Materials Project"}, {"formula": "LaIn2", "space_group": "Imma", "share_of_atoms": 0.5, "formation_energy_eV_per_atom": -0.67, "structure_is_from": "the Materials Project"}], "energy_above_that_mixture_meV_per_atom": 39}, "notes_on_the_results": {"notes": ["No lower state came from starting with parallel or opposed spins."]}, "run_times": {"relaxation_and_ground_state": ["The learned potential PET-MAD, first guess at the structure, which DFT may not use (3 atoms): 11 s on 4 vCPUs (AMD EPYC).", "r²SCAN single point, 9 runs: from 4 s (3 atoms, 486 k-points, light settings) to 17 s (6 atoms, 256 k-points, spin-polarised, light settings) on 4 vCPUs (AMD EPYC), summing to 78 s.", "r²SCAN relaxation (3 atoms, 576 k-points, 6 steps): 10 s on 4 vCPUs (AMD EPYC).", "r²SCAN relaxation (3 atoms, 15×15×15 k-mesh, 5 steps): 16 s on 16 vCPUs (AMD EPYC).", "r²SCAN single point with band energies (3 atoms, 675 k-points, bands at 375 k-points): 11 s on 4 vCPUs (AMD EPYC).", "Together these used 12 vCPU-minutes."]}}